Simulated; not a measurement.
{"formula": "VCu3Zn2", "space_group": "P4/mmm", "property": "optical response and colour of a metal", "method": {"name": "r²SCAN", "program": "dft", "known_error": "In our tests on 21 metals, its reflectance near 633 nm missed the measured one by 4 percentage points in the median, but by 19 to 28 in copper, TiN and AuAl₂, and in an earlier test by 38 in VN."}, "notes": ["The spectrum is that of independent particles, without local fields or spin–orbit coupling. The free electrons' damping isn't calculated, but taken as 0.1 eV. The transitions between bands are smeared by 0.1 eV, and their lifetimes, which would smooth peaks and dips, are left out.", "A reflectance is a flat surface's at normal incidence, and the colour is that of its mirror reflection in daylight. They and ε are means over polarisations. The film is free-standing and has that mean ε, and the sunlight is AM1.5G. The sphere is far smaller than the wavelength, and a value for a range is a mean over photon energy. The dip is the lowest clear local minimum from 390 to 750 nm, and its place is only rough.", "r²SCAN puts the filled d bands of Cu too high, so any transitions from them begin too low, in a true metal by some tenths of an eV. These are the figures of the magnetic order that is given, and can change much with that order. The plasma energy and colour can be far off if the moments are false.", "The lowest plasmon is taken as the first energy at which ε₁ rises through zero with an ε₂ under 2, or under 5 if that zero is sharp. The strongest peak of energy loss can lie far higher. Over 8 eV ε₁ often grazes zero, so the plasmon can be many eV wide, and another zero could have counted. Its energy hasn't been tested against measurement."], "caution": "The crystal's structure or ground state is in some doubt; see the notes after the results.", "structure": {"cell": {"a": 2.608, "c": 11.072}, "sites": [["V", "1a", 0, 0, 0], ["Cu", "1d", 0.5, 0.5, 0.5], ["Cu", "2h", 0.5, 0.5, 0.1731], ["Zn", "2g", 0, 0, 0.3355]], "relaxed_in": "r²SCAN", "starting_structure": "a calculated one from the Alexandria database"}, "values": {"unscreened_plasma_energy_of_free_electrons_eV": 5.52, "least_unscreened_plasma_energy_over_polarisations_eV": 3.67, "polarisation_of_plasmon_and_onset": "across c", "lowest_plasmon_eV": 13.04, "interband_onset_eV": null, "reflectance_percent": {"450 nm": 59, "550 nm": 57, "633 nm": 60, "650 nm": 61}, "permittivity_at_633_nm": {"ε1": -7.4, "ε2": 17}, "dip_in_reflectance": {"wavelength_nm": 570, "reflectance_percent": 56}, "interband_ε2": {"0.5 eV": 91, "0.75 eV": 48, "1 eV": 44, "1.25 eV": 35, "1.5 eV": 22, "2 eV": 16, "3 eV": 14, "5 eV": 7.4}, "plasmonic_quality_−ε1/ε2_at_633_nm": 0.44, "colour_CIELAB": {"L*": 81, "a*": 0, "b*": -1, "C*": 1}, "sunlight_absorbed_by_an_opaque_piece_percent": 31, "daylight_through_a_10_nm_film_percent": 24, "width_of_hyperbolic_range_eV": 0.0, "absorption_of_a_small_sphere_in_water_um2_per_um3": {"400 to 700 nm": 16, "700 to 1350 nm": 4.3}, "mean_interband_ε2_from_800_to_2500_nm": 44}, "ground_state": {"method": "r²SCAN", "program": "dft", "energy_above_hull_meV_per_atom": 43, "magnetic_order": "antiferromagnetic"}, "notes_on_the_results": {"notes": ["The free electrons' plasma energy is 5.52 eV (6.2 across c and 3.7 along c). The plasmon is given for light polarised across c, where the crystal conducts best. That polarisation's ε₁ first rises through zero at 2.15 eV, but with an ε₂ of 17 that is too damped to count as a plasmon. The lowest zero that is sharp, or has little loss, is the plasmon at 13.04 eV.", "For light polarised across c, the ε₂ of the transitions between bands is already over 1 at 0.3 eV, the lowest energy that is looked at, so no onset is given. A clear window, in which it stays under 1 just above the plasmon, is looked for only where the plasmon lies under 5 eV.", "At 633 nm, by axis, ε is −4.4 + 16i across c and −13 + 19i along c. Depending on the polarisation, it reflects 56% across c and 69% along c, a contrast of 13 points.", "The absorption of a small sphere of it in water has no strong, clear peak between 0.5 and 5 eV, but rises to 72 μm² per μm³ by 5 eV. The sphere's plasmon needs ε₁ near −3.5 and a small ε₂.", "From 0.73 eV to 0.93 eV, ε₁ is negative for one polarisation and positive for another, and that is the widest of several such stretches. But to count as hyperbolic it has to be larger in size than ε₂ in both, and no such range is 0.05 eV wide. Within that stretch it comes nearest at 0.84 eV, where ε is −67 + 34i across c and 13 + 87i along c.", "The remaining notes are on the crystal's structure and ground state.", "Only some starts reach its moments, and DFT often gives such a metal moments that the real one lacks, so this one's may not be real."]}, "run_times": {"this_property": ["r²SCAN single point with independent-particle optics (12 atoms, 588 k-points, 147-point k-mesh for the optics, 157 bands, k·p interpolation between the k-points, spin-polarised): 52 s on 16 vCPUs (AMD EPYC)."]}}